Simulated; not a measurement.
{"formula": "GeSiS3", "space_group": "P2_1/c", "property": "point defect", "of": {"defect": "S on Ge's site"}, "method": {"name": "DD-RSH-CAM supercell at one k-point, with the atoms held where r²SCAN+rVV10 left them after a search in PBEsol, and corrected for its size", "program": "VASP 6.6.1, with our DFT code for the band gap and the permittivities, and pydefect 0.10.1 for the correction", "known_error": "This sort of defect wasn't checked systematically, but donors' levels deeper than 0.1 eV were 0.4 eV from measured ones on average, and anion vacancies' 0.2 eV."}, "notes": ["Charges from +2 to −4 were calculated, in a supercell of 60 atoms whose images lie 10.5 Å apart. There, at one mean-value k-point, away from Γ, VASP relaxed 30 defect structures with PBEsol, and then, with r²SCAN+rVV10, the best at each charge that the defect held. A relaxation stops, often at its first step in the second functional, once it is predicted to gain under 4 meV more in the first or 8 meV in the second, and that gain is counted. One that runs out of steps may have up to 50 meV left. The size correction (after Kumagai and Oba) uses a static permittivity of 5.9 to 14.5 by axis.", "The remaining notes are on the crystal's structure and ground state.", "The gap in r²SCAN+rVV10 is typically 20 to 30% too narrow, by our tests."], "caution": "Some of these results are doubtful; see the notes after them.", "values": {"host_band_gap_eV": 3.27, "stable_charges": [2, 0, -4], "transition_levels": [{"charges": "+2/0", "above_valence_band_eV": 0.53, "below_conduction_band_eV": 2.75}, {"charges": "0/-4", "above_valence_band_eV": 2.0, "below_conduction_band_eV": 1.27}]}, "structure": {"cell": {"a": 7.05, "b": 10.491, "c": 6.562, "beta": 107.14}, "sites": [["Ge", "4e", 0.1244, 0.0429, 0.2774], ["Si", "4e", 0.3083, 0.7245, 0.4861], ["S", "4e", 0.0492, 0.664, 0.9], ["S", "4e", 0.2169, 0.5296, 0.4398], ["S", "4e", 0.5084, 0.7355, 0.8039]], "relaxed_in": "r²SCAN+rVV10", "starting_structure": "a calculated one from the Alexandria database"}, "ground_state": {"method": "r²SCAN+rVV10", "program": "our DFT code", "energy_above_hull_meV_per_atom": 26, "magnetic_order": "none"}, "notes_on_the_results": {"notes": ["VASP then ran DD-RSH-CAM on seven of the defect's structures and on the perfect cell, with the atoms held. Those are the states that were stable in r²SCAN or might become so, and the hybrid hasn't tested any other charge. The valence-band top is the perfect cell's highest level, moved by r²SCAN's step from its k-point to the true top, and the gap of 3.3 eV is DD-RSH-CAM's by our DFT code. DD-RSH-CAM's share of exact exchange falls from 100% at short range to 17% at long range, which is the inverse of the crystal's electronic permittivity, and is half way between at 0.4 Å.", "As the Fermi level rises through the gap, the defect's charge goes from +2 to 0, then −4. (+2/0) lies 0.53 eV above the valence-band top and 2.75 eV below the conduction-band bottom. It takes more than one electron at once (negative U), and there the charge +1 lies 0.33 eV higher. (0/−4) lies 2.00 eV above the valence-band top and 1.27 eV below the conduction-band bottom. It takes more than one electron at once (negative U), and there the charge −1 lies 0.25 eV higher, −2 lies 0.12 eV higher and −3 lies 0.50 eV higher.", "Counting from the valence-band top, the study from r²SCAN+rVV10's energies, in HSE06's gap of 2.9 eV, has (+2/0) at 0.10 eV; (0/−4) at 1.63 eV. That puts (+2/0) 2.80 eV and (0/−4) 1.26 eV below HSE06's conduction-band bottom.", "At a charge of +2, it has 2 S at 2.05 to 2.09 Å, where Ge had 3 S at 2.41 to 2.60 Å (of which 1 S is now 3.42 Å away), and lies 0.8 Å off the site, and one Ge atom has moved 1.0 Å off its site. At a charge of 0, it has 2 S at 2.07 Å, where Ge had 3 S at 2.41 to 2.60 Å (of which 1 S is now 3.39 Å away), and lies 0.9 Å off the site. At a charge of −4, it has 1 Si at 2.09 Å and 1 Ge at 2.37 Å, where Ge had 3 S at 2.41 to 2.60 Å (of which 3 S are now 3.38 to 4.78 Å away), and lies 2.3 Å off the site, and one Si atom has moved 1.1 Å towards the defect's site.", "At a charge of 0, DD-RSH-CAM leaves a force of 0.8 eV/Å, net of any in the perfect cell, on an atom, so that state might gain up to some tenths of an eV by relaxing.", "At a charge of −4 at least one starting structure didn't settle, or rearranged the whole cell, and is left out.", "At a charge of −4 it has moved so far that it is really an interstitial beside a vacancy. Only the nearest neighbours are listed, so longer bonds may be left out.", "In the study in r²SCAN, the last hole at a charge of +2 is bound hardly more deeply, if at all, than one that traps itself in the perfect crystal, which gains perhaps 0.18 eV with its self-interaction avoided. So it may belong or pass to the host, and that charge may not be stable."]}, "run_times": {"this_property": ["Our DFT code, r²SCAN DFPT permittivity and Born charges with their ground state (20 atoms, 32 k-points, further k-points of its own for the field's response): 4 s on one H100 GPU.", "Our DFT code, RPA@r²SCAN dielectric matrix at one q-point with its ground state (20 atoms, 2 k-points, 1,935 empty bands, 150 eV screening cutoff): 96 s on 16 vCPUs (AMD EPYC).", "Our DFT code, DD-RSH-CAM single point (20 atoms, 24 k-points): 86 s on 16 vCPUs (AMD EPYC).", "Our DFT code, DD-RSH-CAM's screened stand-in single point with band energies (20 atoms, 24 k-points, bands at 2 k-points): 3.8 min on 16 vCPUs (AMD EPYC).", "Our DFT code, r²SCAN single point, 2 runs (20 atoms): 10 s (24 k-points) and 17 s (90 k-points) on 4 vCPUs (Intel Xeon 6975P-C).", "Our DFT code, r²SCAN single point with band energies, 3 runs (20 atoms, 24 k-points): from 11 s (bands at 17 k-points) to 36 s (bands at 78 k-points) on 4 vCPUs, summing to 65 s.", "Our DFT code, r²SCAN single point with band energies (20 atoms, 48 k-points, bands at 4 k-points): 3 s on one H100 GPU.", "Our DFT code, HSE06 single point with band energies (20 atoms, 24 k-points, bands at 2 k-points): 3.9 min on 16 vCPUs (AMD EPYC).", "Our DFT code, r²SCAN DFPT Γ-point phonons, permittivity and Born charges with their ground state (20 atoms, 32 k-points, further k-points of its own for the field's response): 2.5 min on 4 vCPUs (AMD EPYC 9R45).", "pydefect, finite-size charge corrections, 36 runs: 2 to 3 s each on 4 vCPUs (AMD EPYC), summing to 81 s.", "Its runs, timed or not, include those on the perfect crystal, and the semilocal search for the defect's structures."]}}